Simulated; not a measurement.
{"formula": "Mg2ZrRh3", "space_group": "P-3m1", "property": "relaxed structure and formation energy", "method": {"name": "r²SCAN", "program": "dft", "known_error": "On alloys and other crystals with few anions or none in our tests, it missed measured formation enthalpies by 0.05 eV per atom and volumes by 1.5% on average. Its competing phases and elements may have used any of our builds. Put on one zero, their energies agreed within 0.13 meV per atom in nine of ten, but about one magnetic run in fifty ended in another state."}, "notes": ["A learned potential took the relaxation's first steps, and DFT finished it. No distortion of lower symmetry was looked for, except any that an order of spins or orbitals brings, so the crystal may be unstable against one.", "The hull is built from a list of measured and predicted phases of these elements, in the same method. Most of those were relaxed by a learned potential and then loosely by DFT, which in a few left the potential's cell as it was.", "In our tests the cohesive energies of 22 transition metals missed by 0.4 eV per atom on average, and a compound carries its elements' errors in proportion.", "The states at the Fermi level are averaged over about 0.1 eV.", "A label such as Mg1 counts that element's sites, in the structure's order.", "The formation energy is relative to hcp Mg, ω-Zr (lower in r²SCAN than its usual form) and fcc Rh."], "structure": {"cell": {"a": 4.471, "c": 10.887}, "sites": [["Mg", "1a", 0, 0, 0], ["Mg", "1b", 0, 0, 0.5], ["Mg", "2d", "1/3", "2/3", 0.1579], ["Zr", "2d", "1/3", "2/3", 0.6715], ["Rh", "2c", 0, 0, 0.2487], ["Rh", "2d", "1/3", "2/3", 0.4161], ["Rh", "2d", "1/3", "2/3", 0.9143]], "relaxed_in": "r²SCAN", "before_relaxation": {"source": "a calculated one from the Alexandria database", "space_group": "P-3m1", "cell": {"a": 4.51, "c": 10.967}, "sites": [["Mg", "1a", 0, 0, 0], ["Mg", "1b", 0, 0, 0.5], ["Mg", "2d", "1/3", "2/3", 0.1584], ["Zr", "2d", "1/3", "2/3", 0.6714], ["Rh", "2c", 0, 0, 0.2484], ["Rh", "2d", "1/3", "2/3", 0.4162], ["Rh", "2d", "1/3", "2/3", 0.9147]]}}, "values": {"formation_energy_eV_per_atom": -0.757, "energy_above_hull_meV_per_atom": 0, "cohesive_energy_eV_per_atom": 5.0, "band_gap_eV": 0.0, "states_at_fermi_level_per_eV_per_atom": 0.3, "unenhanced_sommerfeld_coefficient_mJ_per_K2_per_mol_of_atoms": 0.71, "density_g_per_cm3": 7.9, "volume_Å3_per_atom": 15.71, "magnetic_order": "none", "dimensions_of_bonding": 3, "is_polar": false, "nearest_neighbours_Å": {"Zr–Rh": 2.64, "Mg–Rh": 2.65}, "neighbours": {"Mg1": "8 Rh (2 at 2.71 and 6 at 2.74 Å) and 6 Mg at 3.10 Å", "Mg2": "8 Rh at 2.74 Å and 6 Zr at 3.19 Å", "Mg3": "8 Rh at 2.65 to 2.81 Å, 3 Mg at 3.10 Å and 3 Zr at 3.18 Å", "Zr": "8 Rh at 2.64 to 2.78 Å and 6 Mg (3 at 3.18 and 3 at 3.19 Å)", "Rh1": "5 Mg (1 at 2.71, 1 at 2.74 and 3 at 2.76 Å), 3 Zr at 2.72 Å and 6 Rh (3 at 3.13 and 3 at 3.16 Å)", "Rh2": "4 Mg (3 at 2.74 and 1 at 2.81 Å), 4 Zr (3 at 2.75 and 1 at 2.78 Å) and 6 Rh at 3.16 Å", "Rh3": "1 Zr at 2.64 Å, 7 Mg (1 at 2.65, 3 at 2.70 and 3 at 2.74 Å) and 6 Rh (3 at 3.13 and 3 at 3.19 Å)"}, "lowest_mixture_of_other_formulas": [{"formula": "Mg3ZrRh4", "space_group": "P4/mmm", "share_of_atoms": 0.667, "formation_energy_eV_per_atom": -0.708, "structure_is_from": "OQMD"}, {"formula": "MgZrRh2", "space_group": "Fm-3m", "share_of_atoms": 0.333, "formation_energy_eV_per_atom": -0.85, "structure_is_from": "the Materials Project"}], "energy_above_that_mixture_meV_per_atom": -2}, "notes_on_the_results": {"notes": ["Another structure of this formula, one built by analogy with a form of ScMg₂Rh₃, in space group P-3m1 too, lies 5 meV per atom below the crystal, which counts as a tie, and has nearly the same volume.", "The relaxed crystal is itself among the listed phases, one from Alexandria.", "No lower state came from starting with parallel spins."]}, "run_times": {"relaxation_and_ground_state": ["The learned potential PET-MAD, first guess at the structure, which DFT may not use (12 atoms): 12 s on 4 vCPUs (Intel Xeon).", "r²SCAN single point, 5 runs (12 atoms): from 5 s (243 k-points, light settings) to 22 s (243 k-points, spin-polarised, light settings) on 4 vCPUs, summing to 66 s.", "r²SCAN relaxation, 2 runs (12 atoms): 14 s (243 k-points, 5 steps) and 36 s (605 k-points, 4 steps) on 4 vCPUs.", "r²SCAN single point with band energies (12 atoms, 243 k-points, bands at 139 k-points): 19 s on 4 vCPUs (AMD EPYC 9R45).", "Together these used 9.8 vCPU-minutes."]}}